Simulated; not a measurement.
{"formula": "Sc3CuAl3", "space_group": "Imm2", "property": "plasma frequency and Fermi velocity", "method": {"name": "r²SCAN", "program": "The DFT code and BoltzTraP2 26.3.1", "known_error": "In our tests on 28 metals, its plasma frequencies missed the measured ones by 13% in the median and were mostly too high, most of all in the magnets Fe and FeSn, at 1.7 and 2.6 times the measured."}, "notes": ["BoltzTraP2 interpolated the bands from 282 irreducible k-points. The sums over the Fermi surface are at 300 K, without spin–orbit coupling. The plasma frequency is Drude's, unscreened. All electrons are taken to have one mean free path λ, which isn't calculated. Correlations that make electrons heavier are left out.", "These are the figures of the magnetic order that is given, and can change much with that order."], "caution": "The crystal's structure or ground state is in some doubt; see the notes after the results.", "values": {"plasma_frequency_eV": 3.59, "rms_fermi_velocity_1e5_m_per_s": 3.77, "resistivity_times_mean_free_path_1e-16_ohm_m2": 15.5, "lowest_plasma_frequency_eV": 2.46, "highest_plasma_frequency_eV": 4.84, "resistivity_times_mean_free_path_along_best_axis_1e-16_ohm_m2": 9.29, "resistivity_times_mean_free_path_along_worst_axis_1e-16_ohm_m2": 31.7, "spin_polarisation_of_current_percent": 8}, "structure": {"cell": {"a": 3.286, "b": 4.343, "c": 18.396}, "sites": [["Sc", "2a", 0, 0, 0], ["Sc", "2a", 0, 0, 0.3932], ["Sc", "2b", 0, 0.5, 0.1924], ["Cu", "2b", 0, 0.5, 0.6246], ["Al", "2a", 0, 0, 0.5563], ["Al", "2a", 0, 0, 0.8357], ["Al", "2b", 0, 0.5, 0.7568]], "relaxed_in": "r²SCAN", "starting_structure": "a calculated one from the Alexandria database"}, "ground_state": {"method": "r²SCAN", "program": "dft", "energy_above_hull_meV_per_atom": 60, "magnetic_order": "ferromagnetic", "kind_of_order_is_decided_in_this_method": false}, "notes_on_the_results": {"notes": ["The plasma frequency is 4.84 eV along a, 3.04 along b and 2.46 along c, with a root mean square of 3.59.", "The resistivity times λ is 9.29 × 10⁻¹⁶ Ω m² along a, 18.4 along b and 31.7 along c, with a harmonic mean of 15.5.", "The mean plasma frequency is 2.64 eV for the majority spin and 2.44 eV for the minority spin, which add in squares. In these sums the two spins have 0.38 and 0.27 states per eV and atom, with root-mean-square velocities of 3.63 and 3.96 × 10⁵ m/s. With one relaxation time, the current's spin polarisation is 8%, in favour of the majority spin.", "The remaining notes are on the crystal's structure and ground state.", "The magnetic order is undecided, since the lowest states are too close to rank with confidence. DFT often gives a metal weak moments that the real one lacks, so this one's may not be real."]}, "run_times": {"this_property": ["r²SCAN single point with band energies, 3 runs (7 atoms, 720 k-points, spin-polarised): from 17 s (bands at 120 k-points) to 31 s (bands at 282 k-points) on 16 vCPUs (AMD EPYC), summing to 76 s.", "BoltzTraP2, band interpolation and Boltzmann transport, 2 runs (7 atoms, 12 bands): 7 s (120 irreducible k-points) and 7 s (282 irreducible k-points) on 4 vCPUs (AMD EPYC).", "Together these used 21 vCPU-minutes."]}}